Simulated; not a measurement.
{"formula": "InN", "space_group": "P6_3mc", "property": "point defect", "of": {"defect": "Si on N's site"}, "method": {"name": "r²SCAN supercell at one k-point, searched from several starting structures in PBEsol, corrected for its size, and set against HSE06's band edges", "program": "VASP 6.6.1, with our DFT code for the band edges and the permittivity, and pydefect 0.10.1 for the correction", "known_error": "Twenty-four acceptors' levels were 0.26 eV from measured ones on average, and mostly too deep; formation energies were 0.5 eV off for Schottky and Frenkel pairs, nearly all in halides, and a like calculation of neutral oxygen vacancies was 0.8 eV off; those tests had no host whose gap r²SCAN closes."}, "notes": ["Charges from +3 to −1 were calculated, in a supercell of 72 atoms whose images lie 10.6 Å apart. There, at one mean-value k-point, away from Γ, VASP relaxed 27 defect structures with PBEsol, and then, with r²SCAN, the best at each charge that the defect held. A relaxation stops, often at its first step in the second functional, once it is predicted to gain under 4 meV more in the first or 8 meV in the second, and that gain is counted. One that runs out of steps may have up to 50 meV left. The size correction (after Kumagai and Oba) uses a static permittivity of 13.3 to 15.8 by axis, from our DFT code's perturbation theory with r²SCAN. That functional gives this crystal a direct gap of only 0.07 eV, so the permittivity is a rough one, from a coarse k-mesh that avoids the points of high symmetry."], "caution": "Some of these results are doubtful; see the notes after them.", "values": {"host_band_gap_eV": 0.67, "further_charges_may_be_stable": true, "growth_for_these_energies": {"chemical_potentials_from_elements_at_0_K_eV": {"Si": -2.73, "N": -0.2}, "in_equilibrium_with": ["elemental In", "solid Si₃N₄ from the Materials Project"]}}, "structure": {"cell": {"a": 3.548, "c": 5.722}, "sites": [["In", "2b", "1/3", "2/3", 0], ["N", "2b", "1/3", "2/3", 0.3794]], "relaxed_in": "r²SCAN", "starting_structure": "a measured one from the Crystallography Open Database"}, "ground_state": {"method": "r²SCAN", "program": "our DFT code", "energy_above_hull_meV_per_atom": 0, "magnetic_order": "none"}, "notes_on_the_results": {"notes": ["Aligned by the mean electrostatic potential, HSE06's valence-band top lies 0.47 eV below r²SCAN's, and its conduction-band bottom 0.12 eV above r²SCAN's, whose gap is 0.08 eV with the supercell's settings. Unless it is said below, a deep level stays put while those edges move, so its depth changes by that edge's shift.", "With r²SCAN, VASP also ran the states that are stable or nearly so in a larger supercell, of 140 atoms whose images lie 13.6 Å apart, but at a charge of +2, a carrier that was held in the first cell didn't stay localised there. So they all keep the first cell's energies, of which that state's is less sure than usual.", "The level (+3/+2) is shallow: no deeper state of its electron was found by a search that began in PBEsol, and a hydrogen-like model with a calculated band mass of 0.062 free-electron masses binds it by roughly 0.038 eV. The level (+2/+1) is shallow: no deeper state of its electron was found by a search that began in PBEsol, and a hydrogen-like model with a calculated band mass of 0.062 free-electron masses binds it by roughly 0.017 eV. The level (+1/0) is shallow: no deeper state of its electron was found by a search that began in PBEsol, and a hydrogen-like model with a calculated band mass of 0.062 free-electron masses binds it by under 0.01 eV.", "At a charge of +3, it has 2 N at 1.73 to 1.76 Å, where N had 4 In at 2.16 Å, and lies 2.0 Å off the site, and one In atom has moved 1.0 Å off its site.", "By these energies the crystal can't form from N₂ at 1000 K and 1 bar (−1.03 eV for N), so the growth that needs the least of that gas is taken, whether or not it is the best.", "These numbers aren't settled, and are only for information. In mid-gap the formation energy came out at 4.28 eV.", "With the Fermi level at the valence-band top, the formation energy is 7.52 eV at a charge of −1. By these runs that charge is never stable, and in a larger cell the defect may not keep it.", "No charge more positive than +3 was calculated, though it may reach one, so a level may be missing, and the formation energy too high. At a charge of +3 it has moved so far that it is really an interstitial beside a vacancy. With so narrow a gap in r²SCAN the bands are far from parabolic, so the band mass is rough, and so is a shallow level's depth. Only the nearest neighbours are listed, so longer bonds may be left out.", "The remaining notes are on the crystal's structure and ground state.", "In r²SCAN, a gap as narrow as this crystal's is often half the real one, or less."]}, "run_times": {"this_property": ["Our DFT code, r²SCAN single point, 2 runs (4 atoms): 3 s (196 k-points) and 9 s (4,332 k-points) on 4 vCPUs (AMD EPYC).", "Our DFT code, HSE06 single point with band energies, 2 runs (4 atoms, 320 k-points): 15 s (bands at 1 k-point) and 22 s (bands at 3 k-points) on 16 vCPUs (AMD EPYC).", "Our DFT code, r²SCAN single point with band energies (4 atoms, 320 k-points, bands at 4 k-points): 4 s on 4 vCPUs (AMD EPYC).", "Our DFT code, r²SCAN DFPT permittivity and Born charges with their ground state (4 atoms, 144 k-points): 38 s on 4 vCPUs (AMD EPYC).", "Our DFT code, r²SCAN DFPT Γ-point phonons with their ground state (4 atoms, 144 k-points): 2.7 min on 4 vCPUs (AMD EPYC).", "pydefect, finite-size charge corrections, 33 runs: 2 to 5 s each on 4 vCPUs, summing to 77 s.", "Its runs, timed or not, include those on the perfect crystal, and any on an element, but not those behind its hull of competing phases."]}}